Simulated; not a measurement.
{"formula": "SmAuSn", "space_group": "P6_3mc", "property": "orbital make-up of the electronic states", "method": {"name": "r²SCAN, with Löwdin's projections of the states", "program": "our DFT code", "known_error": "In our tests on 61 crystals, our DFT code and VASP agreed within 0.05 eV on a centre and 1 point on a share nine times in ten, but another choice of orbitals often changes a share by 10 to 60% of itself, and typically moves a centre by 0.1 eV, or by 0.3 for an early metal's d and 0.7 for a metal's p."}, "notes": ["Our DFT code projects the states on free atoms' orbitals, made orthogonal by Löwdin's method, and our own script averages over energy, so counts and shares are approximate.", "A shell's centre is the mean energy of the middle 80% of its filled states, over all its element's atoms, and its marks are the means around their 10% and 90% points. Its count includes its share of the bonds, so a formally empty shell has one too.", "Energies are from the Fermi level, and states are counted down to −12 eV, or −17 for Sm 5d, Sn 5s and Sn 5p. A shell may have gaps between its marks, so its centre is a mean and needn't be a level. Weight in a distant band can pull a mark far out, and the centre too.", "Densities of states are of both spins, and are converged to about 5%, except beside narrow peaks and in dips. Those at the Fermi level are averaged over about 0.1 eV, so beside a steep edge they take in its tail.", "The rest of the states lies in shells that aren't named, such as most elements' outer s, or in no orbital, as between the atoms. Most metals' empty p shells aren't projected on, so their neighbours' counts and shares take in part of that weight.", "The d shell of Sm is wide enough to take in part of the neighbours' states, so its weight in the filled states and at the Fermi level can be too high.", "These states are calculated without spin–orbit coupling, which would split Au 5d and Sn 5p.", "The remaining notes are on the crystal's structure and ground state.", "A real form can lie above another if it is made at high pressure or temperature. DFT can also misrank two forms, as r²SCAN puts rutile above anatase, and hcp Co above bcc.", "Sm is calculated as trivalent, with its 4f electrons held in the core, so their moment and levels are left out. Its PAW file is pslibrary's, regenerated with an added f projector that was set by agreement with VASP.", "The ground state's values with spin–orbit coupling are our DFT code's without it, plus the changes that VASP finds in r²SCAN, since our DFT code can't add it with our PAW files that hold 4f electrons in the core."], "structure": {"cell": {"a": 4.712, "c": 7.588}, "sites": [["Sm", "2a", 0, 0, 0], ["Au", "2b", "1/3", "2/3", 0.1769], ["Sn", "2b", "1/3", "2/3", 0.775]], "relaxed_in": "r²SCAN", "starting_structure": "a calculated one from the Materials Project"}, "values": {"filled_shells": {"Sm 5d": {"electrons_per_atom": 2.2, "centre_eV": -3.03, "lower_mark_eV": -7.2, "upper_mark_eV": -1.0}, "Au 5d": {"electrons_per_atom": 9.6, "centre_eV": -5.5, "lower_mark_eV": -6.1, "upper_mark_eV": -4.4}, "Sn 5s": {"electrons_per_atom": 1.4, "centre_eV": -8.18, "lower_mark_eV": -9.4, "upper_mark_eV": -3.8}, "Sn 5p": {"electrons_per_atom": 3.1, "centre_eV": -3.06, "lower_mark_eV": -6.1, "upper_mark_eV": -1.3}}, "states_at_the_fermi_level_per_eV_per_atom": 0.14, "mean_states_per_eV_per_atom_in_ranges_from_the_fermi_level": {"−1.5 to 0 eV": 0.29, "−0.3 to 0 eV": 0.043, "0 to 0.3 eV": 0.39, "0 to 1.5 eV": 0.55}, "shares_at_the_fermi_level_percent": {"Sm 5d": 66, "Sn 5p": 18, "Au 5d": 8, "Sn 5s": 1, "the rest": 7}, "states_at_the_fermi_level_per_eV_per_atom_of_its_element": {"Sm 5d": 0.27, "Au 5d": 0.034, "Sn 5s": 0.003, "Sn 5p": 0.073}}, "ground_state": {"method": "r²SCAN", "program": "our DFT code", "energy_above_hull_meV_per_atom": 34, "magnetic_order_without_4f_moments": "none"}, "notes_on_the_results": {"notes": ["Within 1.5 eV of the Fermi level the density of states, per eV and atom and averaged over about 0.1 eV, is highest (1.07) at +0.80 eV. It stays above half of that from +0.63 to +1.13 eV. Within 1.5 eV of the Fermi level it is lowest (0.030) at −0.20 eV.", "The remaining notes are on the crystal's structure and ground state.", "The crystal lies 34 meV per atom above another structure of this formula, one from the Materials Project in space group F-43m."]}, "run_times": {"this_property": ["Our DFT code, r²SCAN single point with density of states (6 atoms, 405 k-points, 2,304-point k-mesh for the density of states): 59 s on 4 vCPUs (AMD EPYC)."]}}